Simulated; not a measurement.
{"formula": "TaOBr2", "space_group": "C2/m", "property": "electric field gradients and quadrupole couplings", "method": {"name": "r²SCAN+rVV10", "program": "dft", "known_error": "In our tests on 74 crystals, 83 quadrupole couplings of various elements lay typically 10% from the measured ones, and within 25% four times in five, though small ones can be far off."}, "notes": ["The gradients are for atoms at rest. Vzz is the tensor's principal value of largest size. A coupling is the size of eQVzz/h, for the isotope's tabulated quadrupole moment Q (Stone, IAEA, INDC(NDS)-0833, 2021). A site's number counts its element's sites in the structure's order.", "Spin–orbit coupling is left out, which can move the gradients at and beside Ta. In our tests it moved some heavy elements' by next to nothing, and Bi's in Bi₂Se₃ by over half.", "The remaining notes are on the crystal's structure and ground state.", "The gap of a halide in r²SCAN+rVV10 is typically 25 to 35% too narrow, by our tests."], "caution": "The crystal's structure or ground state is in some doubt; see the notes after the results.", "structure": {"cell": {"a": 14.044, "b": 3.837, "c": 6.953, "beta": 105.26}, "sites": [["Ta", "4i", -0.0003, 0, 0.2128], ["O", "4i", 0.499, 0, 0.2234], ["Br", "4i", 0.1315, 0, 0.5688], ["Br", "4i", 0.1556, 0, 0.0843]], "relaxed_in": "r²SCAN+rVV10", "starting_structure": "a calculated one from the Open Quantum Materials Database"}, "values": {"sites": {"Ta": {"Vzz_1e21_V_per_m2": -61.8, "asymmetry": 0.19, "isotope": "181Ta", "quadrupole_coupling_size_MHz": 4737, "highest_NQR_line_MHz": 1011}, "O": {"Vzz_1e21_V_per_m2": -1.67, "asymmetry": 0.1, "isotope": "17O", "quadrupole_coupling_size_MHz": 1.03, "highest_NQR_line_MHz": 0.309}, "Br1": {"Vzz_1e21_V_per_m2": -22.4, "asymmetry": 0.54, "Vzz_axis": "along b", "isotope": "79Br", "quadrupole_coupling_size_MHz": 167, "highest_NQR_line_MHz": 87.5}, "Br2": {"Vzz_1e21_V_per_m2": -21.3, "asymmetry": 0.29, "Vzz_axis": "along b", "isotope": "79Br", "quadrupole_coupling_size_MHz": 159, "highest_NQR_line_MHz": 80.8}}}, "ground_state": {"method": "r²SCAN+rVV10", "program": "dft", "energy_above_hull_meV_per_atom": 0, "magnetic_order": "none"}, "notes_on_the_results": {"notes": ["By Löwdin's projections, Br1's p orbital along the axis of Vzz holds 1.90 electrons, and the two across it 1.71 each on average; Br2's p orbital along the axis of Vzz holds 1.86 electrons, and the two across it 1.67 each on average. These counts move charge from anions to cations, so they compare only between sites with like neighbours, and to about 0.03 electron. In our tests an imbalance of under 0.2 electron followed the gradient poorly.", "The remaining notes are on the crystal's structure and ground state.", "Learned potentials relaxed some other structures of this formula and put them higher, and DFT didn't calculate them, so one may still be lower."]}, "run_times": {"this_property": ["r²SCAN+rVV10 single point with electric field gradients (8 atoms, 240 k-points): 29 s on 4 vCPUs (Intel Xeon).", "r²SCAN+rVV10 single point (8 atoms, 240 k-points): 39 s on 4 vCPUs (Intel Xeon).", "Together these used 4.5 vCPU-minutes."]}}